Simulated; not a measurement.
{"title": "Infrared bands before and after a step. SiH₄(g) → SiH₃* + H*, at the two atoms of one dimer (bare Si and bare Si) on Si(001)-2×1", "sort": "dissociative adsorption", "process": "epitaxy on Si from the vapour, or its doping, pretreatment or contamination", "equation": "SiH₄(g) → SiH₃* + H*", "surface": "Si(001)-2×1: rows of dimers, eight to a cell. It is clean. The site is the two atoms of one dimer (Si and Si), which are bare. In the equation, * marks a group on the surface.", "molecules": ["silane"], "series": [{"series": "dissociative adsorption, as the reaction changes (crystal: Si; face: (001)-2×1; cover of the other sites: none; at the two atoms of one dimer (bare Si and bare Si))", "what_changes": "the reaction", "here": "SiH₄(g) → SiH₃* + H*"}, {"series": "dissociative adsorption, as the crystal changes (reaction: SiH₄(g) → SiH₃* + H*; face: (001)-2×1; cover of the other sites: none; site: the two atoms of one dimer)", "what_changes": "the crystal", "here": "Si, at the two atoms of one dimer (bare Si and bare Si)"}, {"series": "dissociative adsorption, as the crystal changes (reaction: SiH₄(g) → SiH₃* + H*; face: (001)-2×1; cover of the other sites: none; strain: that of growth on Si; at the two atoms of one dimer (bare Si and bare Si))", "what_changes": "the crystal", "here": "Si"}, {"series": "dissociative adsorption, as the face changes (reaction: SiH₄(g) → SiH₃* + H*; crystal: Si; cover of the other sites: none)", "what_changes": "the face", "here": "(001)-2×1, at the two atoms of one dimer (bare Si and bare Si)"}, {"series": "dissociative adsorption, as the cover of the other sites changes (reaction: SiH₄(g) → SiH₃* + H*; crystal: Si; face: (001)-2×1; at the two atoms of one dimer (bare Si and bare Si))", "what_changes": "the cover of the other sites", "here": "none"}, {"series": "dissociative adsorption, as the site changes (reaction: SiH₄(g) → SiH₃* + H*; crystal: Si; face: (001)-2×1; cover of the other sites: none)", "what_changes": "the site", "here": "at the two atoms of one dimer (bare Si and bare Si)"}, {"series": "dissociative adsorption, as the site's atoms change (reaction: SiH₄(g) → SiH₃* + H*; crystal: Si; face: (001)-2×1; cover of the other sites: none; site: the two atoms of one dimer)", "what_changes": "the site's atoms", "here": "at the two atoms of one dimer (bare Si and bare Si)"}, {"series": "dissociative adsorption, as the strain changes (reaction: SiH₄(g) → SiH₃* + H*; crystal: Si; face: (001)-2×1; cover of the other sites: none; at the two atoms of one dimer (bare Si and bare Si))", "what_changes": "the strain", "here": "none"}, {"series": "dissociative adsorption, as the top layers change (reaction: SiH₄(g) → SiH₃* + H*; crystal: Si; face: (001)-2×1; cover of the other sites: none; site: the two atoms of one dimer)", "what_changes": "the top layers", "here": "the crystal's own, at the two atoms of one dimer (bare Si and bare Si)"}, {"series": "dissociative adsorption, as a guest atom changes (reaction: SiH₄(g) → SiH₃* + H*; crystal: Si; face: (001)-2×1; cover of the other sites: none; at the two atoms of one dimer (bare Si and bare Si))", "what_changes": "a guest atom", "here": "none"}], "method": {"structures": "The slab has 7 atomic layers, and was built at the bulk's r²SCAN+rVV10 lattice constants. Its lowest two layers are held, as is the underside's ending of H. The top's reconstruction and cover were chosen, and weren't tested against others. A learned potential (or in a few steps a rule) proposed the step's product, and r²SCAN+rVV10 in our DFT code relaxed it and the surface before the step. Lower forms may exist. The group at Si145 after the step was first turned by half a turn about its bond to Si11, from the top of its torsion. The periodic cell is 15.37 by 15.37 Å at 90°, with about 10 Å of vacuum along z. For this record each method relaxed all but the 64 held atoms again, in that same cell, by our quasi-Newton optimiser on VASP's forces, to 0.015 eV/Å unless a doubt says otherwise.", "dft": "Plane-wave PAW DFT in VASP 6.6.1, with a cutoff of 520 eV, the single k-point (0.25, 0.25), Gaussian smearing of 0.02 eV, a dipole correction, and no spin unless a note says so. A value is r²SCAN+rVV10's unless it names another method.", "vibrations": "Each method's force constants are from central differences of its forces, at ±0.03 Å, or ±0.015 Å for an H on C, N, O, F or another H. Only the atoms whose positions are listed move: the added and the reacting groups, some other groups whose bond to H the step stretches, shortens or turns, and some of the atoms that hold them. The others are held in place, and atoms that a translation of the slab relates share their constants.", "bands": "A band gathers nearby modes with one assignment, and gives their summed intensity and their mean wavenumber, weighted by the intensities of r²SCAN+rVV10's modes. Another method's modes, and those with every moving H replaced by D, are matched by overlap, and left out where that is poor. Modes under 300 cm⁻¹ aren't given, nor the slab's own, nor most that are dark because like groups move out of phase. A band's coupling is the kinetic energy that the held neighbours would have as free masses, as a share of its own. It's stated from 4%, where the band is less sure, and the band is left out from 8%, or from 30% for a ligand's own motion. Some that are given still lie among the slab's own phonons, and would mix with them.", "assignments": "Our code makes the assignments, by each bond's share of the potential energy and the bends' kinetic energies. Shares are rough for bends, and for bonds in a ring or a bridge, so a name with a share under half is unsure too. “On” lists a group's bonded neighbours, and a dash says nothing of a bond's order. Symmetric and antisymmetric compare a bridge's bonds to like atoms, and otherwise the like bonds of the atom that is named first. A force constant is the Cartesian one between the bond's two atoms, along the bond, and not a valence one.", "intensities": "An intensity is the usual double-harmonic one, per mole of cells, for only the named directions of the field. The normal one is from the slope of the whole cell's dipole, so it includes the slab's screening, and is that for a field in the vacuum. That slope is found from the forces in fields of ±0.1 V/Å. The in-plane one sums both directions, from PBEsol's Born charges by perturbation theory, with no dipole correction. These are rough on so few k-points, and what their sum misses zero by is taken off the slab's own heavy atoms.", "anharmonicity": "“With anharmonicity” is an estimate for stretches of H, which takes each bond as a Morse oscillator whose exponent is from DFT's forces at ±0.06 Å, with one exponent for all of a carbon's H. It's rough for hydrogen-bonded groups."}, "known_errors": ["Against 31 measured bands of groups on semiconductors, r²SCAN+rVV10's wavenumbers (with anharmonicity for stretches of H, and otherwise harmonic) are a median 0.6% off, or 12 cm⁻¹, with 12 too high. 30 are within 6%, and the worst is 7% off. Of 23 differences of 20 cm⁻¹ or more between like bands, 23 have the right sign, and their median error is 30%. That passed our marks, which were a median of 2.5%, nine in ten within 6%, four signs in five, and differences to 50%.", "Intensities weren't checked on surfaces. In 21 measured bands of 8 small gases, r²SCAN+rVV10's are a median 18% off, and lie between 0.7 and 1.6 times the measured ones, which are themselves unsure by 10 to 20%.", "On 10 structures, letting one more shell of atoms move moved the bands above 1200 cm⁻¹ by a median of under 0.1% (at most 0.9%), and moved or split the lower ones by a median 0.7% (at most 7.4%). The former's intensities of over 10 km/mol changed by a median of under 1% (at most 87%).", "On 10 structures, a cutoff of 800 eV with finer grids (or on a metal a finer k-mesh and semicore shells) moved the bands above 1200 cm⁻¹ by a median 0.4% (at most 0.9%), and moved or split the lower ones by a median 0.2% (at most 2.1%). The former's intensities of over 10 km/mol changed by a median 3% (at most 25%).", "Wavenumbers are unscaled, and are for this one structure at rest, with its periodic images moving in phase. Overtones, Fermi resonances, line widths, temperature, other conformers and sites, and coupling to groups that are held are all left out."], "after_the_step": {"moving_atoms": "Si₃H₄", "modes_given": "12 of 21", "bands": [{"assignment": "antisymmetric Si–H stretch of SiH₃ on Si", "at": "Si145", "modes": 1, "harmonic_per_cm": {"r²SCAN+rVV10": 2218, "rev-vdW-DF2": 2145, "PBEsol": 2152}, "with_anharmonicity_per_cm": 2142, "harmonic_with_D_per_cm": 1603, "normal_intensity_km_per_mol": {"r²SCAN+rVV10": 0.1, "rev-vdW-DF2": 0.0, "PBEsol": 0.0}, "in_plane_intensity_km_per_mol": {"PBEsol": 92}, "bond_Å": {"r²SCAN+rVV10": 1.484, "rev-vdW-DF2": 1.496, "PBEsol": 1.499}, "force_constant_eV_per_Å2": 16.7}, {"assignment": "Si–H stretch of SiH₃ on Si", "at": "Si145", "modes": 2, "harmonic_per_cm": {"r²SCAN+rVV10": 2194, "rev-vdW-DF2": 2121, "PBEsol": 2133}, "range_per_cm": [2188, 2208], "by_field_per_cm": {"normal": 2206, "in_plane": 2191}, "with_anharmonicity_per_cm": 2116, "harmonic_with_D_per_cm": 1571, "normal_intensity_km_per_mol": {"r²SCAN+rVV10": 29, "rev-vdW-DF2": 28, "PBEsol": 24}, "in_plane_intensity_km_per_mol": {"PBEsol": 130}, "bond_Å": {"r²SCAN+rVV10": 1.486, "rev-vdW-DF2": 1.498, "PBEsol": 1.5}, "force_constant_eV_per_Å2": 16.5}, {"assignment": "Si–H stretch of SiH on three Si", "at": "Si12", "modes": 1, "harmonic_per_cm": {"r²SCAN+rVV10": 2158, "rev-vdW-DF2": 2075, "PBEsol": 2087}, "with_anharmonicity_per_cm": 2077, "harmonic_with_D_per_cm": 1552, "normal_intensity_km_per_mol": {"r²SCAN+rVV10": 10, "rev-vdW-DF2": 10, "PBEsol": 8.2}, "in_plane_intensity_km_per_mol": {"PBEsol": 9.9}, "bond_Å": {"r²SCAN+rVV10": 1.492, "rev-vdW-DF2": 1.507, "PBEsol": 1.508}, "force_constant_eV_per_Å2": 16.1}, {"assignment": "antisymmetric deformation of SiH₃ on Si", "at": "Si145", "modes": 2, "harmonic_per_cm": {"r²SCAN+rVV10": 934, "rev-vdW-DF2": 903, "PBEsol": 886}, "harmonic_with_D_per_cm": 669, "normal_intensity_km_per_mol": {"r²SCAN+rVV10": 4.5, "rev-vdW-DF2": 3.2, "PBEsol": 2.2}, "in_plane_intensity_km_per_mol": {"PBEsol": 110}}, {"assignment": "umbrella of SiH₃ on Si", "at": "Si145", "modes": 1, "harmonic_per_cm": {"r²SCAN+rVV10": 858, "rev-vdW-DF2": 829, "PBEsol": 804}, "harmonic_with_D_per_cm": 638, "normal_intensity_km_per_mol": {"r²SCAN+rVV10": 110, "rev-vdW-DF2": 110, "PBEsol": 110}, "in_plane_intensity_km_per_mol": {"PBEsol": 170}}, {"assignment": "bend of SiH on three Si", "at": "Si12", "modes": 2, "harmonic_per_cm": {"r²SCAN+rVV10": 617, "rev-vdW-DF2": 593, "PBEsol": 581}, "range_per_cm": [614, 619], "harmonic_with_D_per_cm": 465, "normal_intensity_km_per_mol": {"r²SCAN+rVV10": 0.3, "rev-vdW-DF2": 0.2, "PBEsol": 0.1}, "in_plane_intensity_km_per_mol": {"PBEsol": 500}}, {"assignment": "rock of SiH₃ on Si", "at": "Si145", "modes": 2, "harmonic_per_cm": {"r²SCAN+rVV10": 521, "rev-vdW-DF2": 500, "PBEsol": 489}, "range_per_cm": [520, 525], "harmonic_with_D_per_cm": 412, "normal_intensity_km_per_mol": {"r²SCAN+rVV10": 1.5, "rev-vdW-DF2": 1.3, "PBEsol": 1.0}, "in_plane_intensity_km_per_mol": {"PBEsol": 48}}, {"assignment": "Si–Si stretch of SiH₃ on Si", "at": "Si145", "share_percent": 75, "mixed_with": "motion of the slab's own bonds (24%)", "modes": 1, "harmonic_per_cm": {"r²SCAN+rVV10": 467, "rev-vdW-DF2": 452, "PBEsol": 453}, "normal_intensity_km_per_mol": {"r²SCAN+rVV10": 0.2, "rev-vdW-DF2": 0.3, "PBEsol": 0.4}, "in_plane_intensity_km_per_mol": {"PBEsol": 0.7}, "bond_Å": {"r²SCAN+rVV10": 2.334, "rev-vdW-DF2": 2.344, "PBEsol": 2.338}, "force_constant_eV_per_Å2": 9.1}], "agreement": "rev-vdW-DF2's wavenumbers lie a mean 3.5% below r²SCAN+rVV10's, and it agrees on the order of 7 of 7 pairs of bands 20 to 200 cm⁻¹ apart. PBEsol's wavenumbers lie a mean 4.4% below r²SCAN+rVV10's, and it agrees on the order of 7 of 7 pairs of bands 20 to 200 cm⁻¹ apart.", "positions_Å": "Si11 8.46 7.69 13.75; Si12 10.87 7.69 13.72; Si145 7.43 7.69 15.84; H146 11.37 7.69 15.13; H147 7.80 8.90 16.61; H148 5.95 7.68 15.63; H149 7.81 6.48 16.61"}, "difference_spectrum": {"about": "r²SCAN+rVV10's harmonic spectrum of the moving groups alone, after the step less before, for a field along the normal, with Gaussian lines 20 cm⁻¹ wide at half height. These are its largest peaks above 1000 cm⁻¹ that come from the bands given, each as the km/mol of one line of the same height. A band that only shifts makes a loss beside a gain, though one of the two can be too low or too weak to be listed. Gases aren't included. Nor are any groups that were held, whose intensities can change by as much or more, as an adsorbate screens or turns them.", "peaks": [{"per_cm": 2208, "gain": 26, "mostly": "Si–H stretch of SiH₃ on Si"}, {"per_cm": 2158, "gain": 10, "mostly": "Si–H stretch of SiH on three Si"}]}, "notes": ["No bands were calculated before the step, where the reacting site has only bare atoms."], "run_times": ["r²SCAN+rVV10 relaxation in VASP, after a rough warm-up in PBEsol (149 atoms): 1,267 s on 32 vCPUs (AMD EPYC).", "r²SCAN+rVV10 force constants and dipole derivatives by finite differences in VASP, after a rough warm-up in PBEsol, 2 runs (149 atoms): 3,955 to 7,684 s each on 32 vCPUs (AMD EPYC, Intel Xeon).", "r²SCAN+rVV10 forces in two fields along the normal in VASP, after a rough warm-up in PBEsol (149 atoms): 547 s on 32 vCPUs (AMD EPYC).", "rev-vdW-DF2 relaxation in VASP, after a rough warm-up in PBEsol (149 atoms): 1,389 s on 16 vCPUs (Intel Xeon).", "rev-vdW-DF2 force constants and dipole derivatives by finite differences in VASP, after a rough warm-up in PBEsol (149 atoms): 5,039 s on 16 vCPUs (AMD EPYC).", "rev-vdW-DF2 forces in two fields along the normal in VASP, after a rough warm-up in PBEsol (149 atoms): 558 s on 16 vCPUs (AMD EPYC).", "PBEsol relaxation in VASP, after a rough warm-up in PBEsol (149 atoms): 397 s on 16 vCPUs (AMD EPYC).", "PBEsol force constants and dipole derivatives by finite differences in VASP, after a rough warm-up in PBEsol (149 atoms): 2,723 s on 16 vCPUs (AMD EPYC).", "PBEsol Born charges by perturbation theory in VASP, after a rough warm-up in PBEsol (149 atoms): 1,264 s on 16 vCPUs (AMD EPYC).", "PBEsol forces in two fields along the normal in VASP, after a rough warm-up in PBEsol (149 atoms): 626 s on 16 vCPUs (AMD EPYC)."]}